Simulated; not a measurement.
{"formula": "Nb2Ni3Ru3", "space_group": "Pmmm", "property": "orbital make-up of the electronic states", "method": {"name": "r²SCAN, with Löwdin's projections of the states", "program": "our DFT code", "known_error": "In our tests on 61 crystals, our DFT code and VASP agreed within 0.05 eV on a centre and 1 point on a share nine times in ten, but another choice of orbitals often changes a share by 10 to 60% of itself, and typically moves a centre by 0.1 eV, or by 0.3 for an early metal's d and 0.7 for a metal's p."}, "notes": ["Our DFT code projects the states on free atoms' orbitals, made orthogonal by Löwdin's method, and our own script averages over energy, so counts and shares are approximate.", "A shell's centre is the mean energy of the middle 80% of its filled states, over all its element's atoms, and its marks are the means around their 10% and 90% points. Its count includes its share of the bonds, so a formally empty shell has one too.", "Energies are from the Fermi level, and states are counted down to −12 eV, or −17 for Nb 4d. A shell may have gaps between its marks, so its centre is a mean and needn't be a level. Weight in a distant band can pull a mark far out, and the centre too.", "Densities of states are of both spins, and are converged to about 5%, except beside narrow peaks and in dips. Those at the Fermi level are averaged over about 0.1 eV, so beside a steep edge they take in its tail.", "The rest of the states lies in shells that aren't named, such as most elements' outer s, or in no orbital, as between the atoms. Most metals' empty p shells aren't projected on, so their neighbours' counts and shares take in part of that weight."], "caution": "The crystal's structure or ground state is in some doubt; see the notes after the results.", "values": {"filled_shells": {"Nb 4d": {"electrons_per_atom": 4.2, "centre_eV": -3.21, "lower_mark_eV": -5.2, "upper_mark_eV": -0.9}, "Ni 3d": {"electrons_per_atom": 8.8, "centre_eV": -2.15, "lower_mark_eV": -3.9, "upper_mark_eV": -0.9}, "Ru 4d": {"electrons_per_atom": 7.3, "centre_eV": -2.84, "lower_mark_eV": -5.0, "upper_mark_eV": -0.7}}, "states_at_the_fermi_level_per_eV_per_atom": 0.69, "mean_states_per_eV_per_atom_in_ranges_from_the_fermi_level": {"−1.5 to 0 eV": 1.25, "−0.3 to 0 eV": 0.82, "0 to 0.3 eV": 0.75, "0 to 1.5 eV": 0.63}, "shares_at_the_fermi_level_percent": {"Ru 4d": 45, "Ni 3d": 33, "Nb 4d": 12, "the rest": 10}, "states_at_the_fermi_level_per_eV_per_atom_of_its_element": {"Nb 4d": 0.32, "Ni 3d": 0.61, "Ru 4d": 0.83}}, "structure": {"cell": {"a": 3.775, "b": 3.831, "c": 7.362}, "sites": [["Nb", "2q", 0, 0, 0.2472], ["Ni", "1e", 0, 0.5, 0], ["Ni", "2t", 0.5, 0.5, 0.2451], ["Ru", "1b", 0.5, 0, 0], ["Ru", "1d", 0.5, 0, 0.5], ["Ru", "1g", 0, 0.5, 0.5]], "relaxed_in": "r²SCAN", "starting_structure": "a calculated one from the Alexandria database"}, "ground_state": {"method": "r²SCAN", "program": "our DFT code", "energy_above_hull_meV_per_atom": 3, "magnetic_order": "ferromagnetic", "kind_of_order_is_decided_in_this_method": false}, "notes_on_the_results": {"notes": ["Within 1.5 eV of the Fermi level the density of states, per eV and atom and averaged over about 0.1 eV, is highest (1.91) at the lower end of that range. Within 1.5 eV of the Fermi level it is lowest (0.31) at +0.70 eV.", "The remaining notes are on the crystal's structure and ground state.", "The magnetic order is undecided, since the lowest states are too close to rank with confidence. DFT often gives a metal weak moments that the real one lacks, so this one's may not be real."]}, "run_times": {"this_property": ["Our DFT code, r²SCAN single point with density of states (8 atoms, 450 k-points, 2,601-point k-mesh for the density of states, spin-polarised): 55 s on 16 vCPUs (AMD EPYC)."]}}